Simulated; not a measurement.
{"formula": "Mg8In5Sn", "space_group": "I-4", "property": "orbital make-up of the electronic states", "method": {"name": "r²SCAN, with Löwdin's projections of the states", "program": "our DFT code", "known_error": "In our tests on 61 crystals, our DFT code and VASP agreed within 0.05 eV on a centre and 1 point on a share nine times in ten, but another choice of orbitals often changes a share by 10 to 60% of itself, and typically moves a centre by 0.1 eV, or by 0.3 for an early metal's d and 0.7 for a metal's p."}, "notes": ["Our DFT code projects the states on free atoms' orbitals, made orthogonal by Löwdin's method, and our own script averages over energy, so counts and shares are approximate.", "A shell's centre is the mean energy of the middle 80% of its filled states, over all its element's atoms, and its marks are the means around their 10% and 90% points. Its count includes its share of the bonds, so a formally empty shell has one too.", "Energies are from the Fermi level, and states are counted down to −17 eV. A shell may have gaps between its marks, so its centre is a mean and needn't be a level. Weight in a distant band can pull a mark far out, and the centre too.", "Densities of states are of both spins, and are converged to about 5%, except beside narrow peaks and in dips. Those at the Fermi level are averaged over about 0.1 eV, so beside a steep edge they take in its tail.", "The rest of the states lies in shells that aren't named, such as most elements' outer s, or in no orbital, as between the atoms. Most metals' empty p shells aren't projected on, so their neighbours' counts and shares take in part of that weight.", "These states are calculated without spin–orbit coupling, which would split In 5p and Sn 5p."], "structure": {"cell": {"a": 8.69, "c": 8.907}, "sites": [["Mg", "8g", 0.0647, 0.3271, 0.9169], ["Mg", "8g", 0.0948, 0.1813, 0.252], ["In", "2a", 0, 0, 0], ["In", "8g", 0.1059, 0.2151, 0.5836], ["Sn", "2c", 0, 0.5, 0.25]], "relaxed_in": "r²SCAN", "starting_structure": "a calculated one from the Alexandria database"}, "values": {"filled_shells": {"In 5s": {"electrons_per_atom": 1.6, "centre_eV": -5.45, "lower_mark_eV": -7.8, "upper_mark_eV": -1.6}, "In 5p": {"electrons_per_atom": 3.0, "centre_eV": -2.56, "lower_mark_eV": -5.9, "upper_mark_eV": -0.5}, "Sn 5s": {"electrons_per_atom": 1.8, "centre_eV": -7.11, "lower_mark_eV": -8.7, "upper_mark_eV": -2.7}, "Sn 5p": {"electrons_per_atom": 3.6, "centre_eV": -2.24, "lower_mark_eV": -4.8, "upper_mark_eV": -0.5}}, "states_at_the_fermi_level_per_eV_per_atom": 0.38, "mean_states_per_eV_per_atom_in_ranges_from_the_fermi_level": {"−1.5 to 0 eV": 0.38, "−0.3 to 0 eV": 0.4, "0 to 0.3 eV": 0.43, "0 to 1.5 eV": 0.43}, "shares_at_the_fermi_level_percent": {"In 5p": 54, "Sn 5p": 11, "In 5s": 8, "Sn 5s": 1, "the rest": 26}, "states_at_the_fermi_level_per_eV_per_atom_of_its_element": {"In 5s": 0.087, "In 5p": 0.58, "Sn 5s": 0.046, "Sn 5p": 0.58}}, "ground_state": {"method": "r²SCAN", "program": "our DFT code", "energy_above_hull_meV_per_atom": 107, "magnetic_order": "none"}, "notes_on_the_results": {"notes": ["Within 1.5 eV of the Fermi level the density of states, per eV and atom and averaged over about 0.1 eV, is highest (0.50) at the lower end of that range. Within 1.5 eV of the Fermi level it is lowest (0.33) at −0.80 eV."]}, "run_times": {"this_property": ["Our DFT code, r²SCAN single point with density of states (14 atoms, 6×6×6 k-mesh, 11×11×11 k-mesh for the density of states): 1.8 min on 16 vCPUs (Intel Xeon)."]}}